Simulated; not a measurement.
{"formula": "BaNpO2(PO4)·H2O", "space_group": "P2_1/c", "property": "magnetic ground state among collinear orders", "method": {"name": "r²SCAN+U (U = 1 eV on Np)", "program": "dft", "known_error": "Our tests don't give its error for the magnetic order of a compound of Np or Pu, and it can choose the wrong order, or give one to a crystal that really has none."}, "notes": ["The moments are spins alone, and a site's is that within a sphere whose radius is about 0.4 of its atom's shortest bond.", "A label such as O2 counts that element's sites, in the structure's order.", "The values with spin–orbit coupling rest on a further run, with no atom moved and the spins started along c. All the others leave it out. A small change in an actinide's spin doesn't show that the coupling matters little.", "The moments on neptunium are the spins alone, without the orbital moment, which opposes the spin and is usually as large or larger. The real moments on neptunium, and their order, may be quite different, or they may vanish.", "With spin–orbit coupling a gap in r²SCAN+U is usually too narrow, so it needn't be nearer the real one than the gap without."], "caution": "Some of these results are doubtful; see the notes after them.", "structure": {"cell": {"a": 6.845, "b": 7.091, "c": 13.231, "beta": 102.58}, "sites": [["Ba", "4e", 0.0716, 0.057, 0.3537], ["Np", "4e", 0.4725, 0.2299, 0.1786], ["H", "4e", 0.1079, 0.07, 0.9784], ["H", "4e", 0.1525, 0.5385, 0.3852], ["P", "4e", 0.4169, 0.7146, 0.0771], ["O", "4e", 0.0723, 0.0646, 0.9037], ["O", "4e", 0.2019, 0.2335, 0.6731], ["O", "4e", 0.2052, 0.6523, 0.0291], ["O", "4e", 0.2495, 0.7035, 0.305], ["O", "4e", 0.4265, 0.6066, 0.6455], ["O", "4e", 0.4486, 0.2372, 0.5005], ["O", "4e", 0.478, 0.0634, 0.3408]], "relaxed_in": "r²SCAN+U (U = 1 eV on Np)", "starting_structure": "a calculated one from the Materials Project"}, "values": {"magnetic_order": "ferrimagnetic", "kind_of_order_is_decided_in_this_method": false, "net_moment_μB_per_formula_unit": 1.0, "magnetisation_T": 0.074, "site_moments_μB": {"Np": [1.61, -1.61], "O2": [0.09, -0.09], "O4": [0.08, -0.08]}, "with_spin_orbit": {"sizes_of_spin_moments_μB": {"Np": 1.48}, "net_spin_moment_μB_per_formula_unit": 0.93}, "without_it_on_the_same_k_points": {"sizes_of_spin_moments_μB": {"Np": 1.61}, "net_spin_moment_μB_per_formula_unit": 1.0}, "list_of_orders": [{"order": "spins opposed in all of the Np–Np pairs at 4.00 Å, all at 5.82 Å and all at 6.85 Å", "energy_meV_per_magnetic_atom": -0.5}, {"order": "spins opposed in all of the Np–Np pairs at 4.00 Å, none at 5.82 Å and all at 6.85 Å", "energy_meV_per_magnetic_atom": -0.5}, {"order": "spins opposed in half of the Np–Np pairs at 4.00 Å, none at 5.82 Å and all at 6.85 Å", "energy_meV_per_magnetic_atom": -0.3}, {"order": "spins opposed in half of the Np–Np pairs at 4.00 Å, all at 5.82 Å and all at 6.85 Å", "energy_meV_per_magnetic_atom": -0.3}, {"order": "the ground state's order (spins opposed in half of the Np–Np pairs at 4.00 Å, half at 5.82 Å and none at 6.85 Å)", "energy_meV_per_magnetic_atom": -0.1}, {"order": "parallel spins", "energy_meV_per_magnetic_atom": 0}]}, "ground_state": {"method": "r²SCAN+U", "program": "dft", "energy_above_hull_meV_per_atom": 0}, "notes_on_the_results": {"notes": ["By their coarse meshes of k-points, the list's energies can be several meV off.", "The lowest orders that were compared lie within 1 meV per magnetic atom of each other, so in this method the crystal would order only below about 10 K, if at all, unless other pairs of spins couple more strongly.", "The magnetic order is undecided, since the lowest states are too close to rank with confidence. One of them has opposed spins and no net moment, and the values are for another. Spins are opposed in half of the Np–Np pairs at 4.00 Å.", "No state is clearly lower than this one, of those found from 15 collinear starts. The list's distances and energies, per Np, are from rougher runs with fewer k-points, on the structure relaxed from parallel spins. With the full k-points, and relaxed only where that promised a gain, this state lies 0.1 meV per Np below parallel spins. Relaxing this order promised next to no gain, so its structure is the one to which the parallel start relaxed. The gap depends on the order: in r²SCAN+U and on the same k-points, another state, with opposed spins and no net moment, has a gap that is 0.09 eV wider. The list leaves out further states, from −0.2 up.", "The electrons with a U may settle in several states, and this is the lowest that a search found in this cell.", "The ground state's band edges weren't searched for again with spin–orbit coupling, so its gap with that may be too wide."]}}